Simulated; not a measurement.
{"material": "amorphous SiO₂/largely crystalline HfO₂ with an oxide layer of 75% Mo and 25% Pa", "family": "dipole layers between amorphous silica and largely crystalline hafnia", "design": {"dopant": "Pa", "codopant": "Mo", "share": 75}, "added_cations_1e14_per_cm2": {"Mo": 5.44, "Pa": 1.81}, "method": "Learned potentials made this structure. NEP89 quenched the two films, and PET-MAD relaxed them, and then, with every mass set to 25 u, melted the middle of the stack at 5000 K, held it at 3200 K for 4.5 ps, cooled it to 1400 K in 9 ps and then to 100 K, and relaxed it. r²SCAN at 500 eV (PAW, Γ point, dipole correction) then relaxed it for up to 12 steps, towards 0.12 eV/Å. Atoms tagged 0 stayed where the potentials put them, and those tagged 2 moved as one body. The undoped stacks' and crystalline oxides' values were calculated beforehand in the DFT code, with the same PAW files. A threshold shift is the vacuum step of a blank, which is the same stack with a layer of HfO₂, less this stack's.", "check_against_measurements": "This method missed its check: for six elements, differences between mean shifts were 0.32 V off, where 0.25 was allowed and predicting no change gives 0.44. That supports a large change's direction, and not its size. The other quantities are unchecked. No measured shift was compared for Mo. No measured shift was compared for Pa.", "limits": "There is no silicon channel, gate metal or fixed charge, and the layer was put at the interface by hand. The potentials have no explicit long-range electrostatics. PET-MAD's energies favour large dipoles more than r²SCAN's do, so it probably exaggerates differences between layers. The slab's free faces can set its gap. The melt's height is fixed by an assumed volume for each oxide, which the added thickness mostly repeats.", "note": "This is one small glass. Its step scatters from glass to glass by 0.6 to 1.2 V, depending on the layer, so only the mean of many is a prediction. A state's shares are as the DFT code divides it among the atoms, and another division would give other shares.", "zero_of_the_shifts": "The blank only adds HfO₂ to HfO₂, which should shift nothing, yet its vacuum step lies 0.26 ± 0.05 V from that of the stack with no layer, for an unknown cause. So the zero of these shifts is unsure by about that much, and those from the blank were mostly more negative than the measured ones. This layer's mean shift is negative from the blank and positive from the stack with no layer, so the calculation doesn't show which way it moves a threshold.", "threshold_shift_of_all_cells_V": {"mean": -0.238, "standard_error": 0.08, "cells": 124, "mean_from_the_stack_with_no_layer": 0.026}, "r2SCAN": {"vacuum_step_hafnia_less_silica_eV": -1.617, "slab_gap_eV": 2.92, "highest_filled_state_shares": {"Si": 0.0, "O": 0.95, "Hf": 0.05, "Pa": 0.0, "Mo": 0.0}, "lowest_empty_state_shares": {"Si": 0.01, "O": 0.32, "Hf": 0.01, "Pa": 0.2, "Mo": 0.47}, "threshold_shift_V": -0.01, "largest_force_left_eV_per_angstrom": 0.068, "dopants": {"Mo": {"effective_coordination_number": 4.14, "oxygen_bond_angstrom": 1.8, "share_of_its_oxygens_on_Si": 0.07, "share_of_its_oxygens_on_Hf": 0.52}, "Pa": {"effective_coordination_number": 5.08, "oxygen_bond_angstrom": 2.17, "share_of_its_oxygens_on_Si": 0.08, "share_of_its_oxygens_on_Hf": 0.42}}, "Si_O_Si_bridges": 46, "oxygens_on_one_Si": 4, "O_O_bonds": 0}, "structure_from_the_learned_potentials": {"cell_angstrom": [10.5, 10.5, 31.0], "elements": "Si Si O O Si O O Si O Si Si Si O O O O Si Si O O O O Si O O O O O Si O Si O O O O O Si O Si O Si O O O O O O O O O Si O Si Si Si Si O Si O O O O O Si Si O O O O O O Si O O O O O O Hf O O O O O Hf O O Hf O Hf O O Hf O O O Hf Hf O Hf Hf O O Hf O O O O Hf Hf O Hf Hf Hf O O O O Hf O O O O O O O Hf O Hf Hf O O Hf O O O O Hf Hf Hf O Hf O O O Pa O O O O O O O Mo Mo O Pa O Mo O O O Mo O O O Mo Mo O O O O O O O", "tags": "1001111011100101110100101010010110101001110001111110100011100001001110101122122121122222211111211212222112122221212111122211111121222121212111221111111111111111111111111111111", "positions_angstrom": [[6.251, 3.266, 12.028], [10.06, 7.42, 6.491], [2.42, 7.739, 7.63], [3.628, 8.108, 9.953], [10.293, 0.426, 13.169], [0.77, 3.158, 9.918], [6.106, 5.863, 10.06], [6.4, 3.985, 7.038], [5.354, 10.222, 10.678], [3.658, 2.115, 12.757], [7.45, 0.976, 12.748], [7.18, 6.887, 6.185], [9.618, 8.591, 7.543], [3.598, 0.482, 12.711], [2.889, 2.609, 8.554], [0.728, 9.258, 9.734], [1.247, 2.259, 11.223], [7.31, 4.764, 9.778], [6.654, 5.325, 6.095], [10.111, 5.622, 12.742], [2.307, 5.9, 5.834], [6.117, 7.909, 5.454], [4.919, 5.356, 11.077], [0.992, 3.598, 7.028], [4.158, 4.25, 10.175], [8.722, 7.001, 5.625], [10.039, 7.405, 10.849], [6.251, 1.048, 8.601], [8.091, 9.01, 7.908], [5.682, 4.736, 12.383], [3.432, 8.661, 8.48], [1.892, 0.858, 10.691], [0.632, 5.606, 19.032], [0.709, 1.144, 8.475], [6.974, 3.41, 10.59], [4.889, 4.062, 7.607], [9.161, 6.338, 11.633], [2.571, 5.163, 8.308], [4.986, 8.916, 6.079], [1.867, 8.092, 11.889], [1.526, 0.082, 9.338], [10.309, 9.661, 12.17], [0.806, 8.001, 5.587], [0.138, 6.085, 7.252], [6.625, 2.439, 6.456], [6.217, 10.488, 13.154], [7.611, 0.869, 11.117], [8.005, 7.12, 12.503], [0.154, 1.79, 12.338], [8.636, 5.375, 10.457], [3.4, 7.806, 11.517], [2.778, 10.134, 8.472], [0.506, 8.621, 11.192], [1.266, 2.675, 8.362], [3.678, 4.028, 8.674], [6.469, 0.862, 6.977], [3.777, 6.27, 11.696], [4.903, 10.132, 12.256], [7.199, 2.552, 13.105], [7.447, 4.266, 8.237], [7.717, 10.283, 6.921], [4.834, 8.659, 7.686], [3.55, 8.438, 5.393], [6.717, 0.19, 9.932], [1.484, 5.181, 7.082], [7.299, 7.582, 7.671], [2.439, 2.933, 12.067], [7.696, 9.489, 9.398], [8.746, 0.598, 13.579], [5.354, 0.035, 6.052], [4.433, 8.605, 12.451], [2.321, 7.546, 6.015], [5.054, 4.667, 21.361], [1.449, 8.041, 17.901], [3.665, 4.386, 25.556], [6.11, 7.881, 25.604], [8.972, 4.073, 17.378], [6.43, 6.129, 23.792], [7.547, 0.881, 24.072], [2.877, 1.285, 17.42], [3.709, 6.126, 23.596], [2.374, 7.849, 21.861], [7.511, 7.459, 21.889], [8.964, 9.628, 23.595], [7.548, 4.38, 24.078], [8.918, 7.881, 25.553], [3.664, 0.882, 25.547], [2.298, 7.878, 24.074], [6.105, 0.876, 25.597], [1.135, 3.861, 19.971], [5.587, 10.103, 21.044], [10.049, 4.044, 14.908], [1.262, 7.866, 19.945], [7.908, 9.528, 20.144], [8.912, 0.883, 25.548], [7.755, 4.264, 21.961], [2.188, 6.132, 17.631], [10.212, 6.129, 25.181], [10.07, 7.483, 20.76], [2.299, 4.38, 24.078], [4.963, 9.627, 25.175], [6.429, 2.631, 23.79], [1.184, 9.63, 23.794], [6.647, 4.12, 20.191], [6.862, 6.32, 17.018], [6.109, 4.376, 25.607], [1.998, 5.312, 14.213], [8.957, 2.634, 23.596], [4.961, 6.127, 25.183], [2.295, 0.881, 24.076], [3.708, 2.637, 23.597], [9.041, 6.013, 21.464], [7.55, 7.878, 24.077], [3.864, 2.797, 21.475], [1.18, 6.128, 23.787], [5.169, 1.774, 16.694], [0.577, 5.652, 16.495], [7.899, 1.074, 21.954], [1.696, 0.934, 19.087], [8.916, 4.386, 25.553], [3.712, 9.626, 23.591], [1.178, 2.629, 23.786], [5.559, 2.31, 20.504], [4.851, 7.877, 21.522], [2.492, 4.409, 21.795], [10.27, 4.396, 21.389], [3.539, 2.855, 16.155], [0.358, 1.968, 20.59], [10.211, 9.628, 25.183], [3.745, 6.196, 21.464], [0.86, 7.877, 25.603], [0.854, 0.881, 25.605], [4.96, 2.629, 25.182], [0.379, 0.012, 17.862], [0.859, 4.377, 25.604], [3.0, 0.974, 21.959], [3.668, 7.88, 25.546], [3.533, 9.651, 21.34], [10.21, 2.63, 25.18], [6.97, 0.882, 20.142], [5.53, 4.634, 18.615], [9.209, 2.576, 21.539], [6.434, 9.628, 23.784], [8.958, 6.131, 23.595], [4.038, 6.823, 16.974], [9.048, 6.035, 17.646], [0.45, 7.538, 14.791], [8.054, 2.62, 19.837], [1.598, 9.77, 20.358], [3.144, 4.406, 17.38], [8.513, 8.945, 15.026], [4.409, 9.536, 16.545], [6.247, 0.139, 18.412], [6.571, 8.45, 20.657], [4.611, 0.304, 17.623], [1.509, 2.644, 15.756], [0.036, 9.316, 16.238], [6.126, 7.455, 14.669], [5.288, 5.539, 17.058], [8.632, 6.182, 15.199], [0.646, 2.857, 18.222], [9.271, 8.047, 17.5], [10.393, 2.964, 16.42], [2.891, 6.503, 19.667], [5.18, 4.4, 15.752], [3.829, 2.622, 14.24], [7.772, 7.489, 14.341], [0.388, 5.718, 14.461], [4.982, 2.304, 11.829], [2.784, 2.684, 19.82], [6.179, 7.596, 19.257], [8.063, 5.588, 19.73], [3.651, 10.422, 19.316], [9.514, 1.533, 16.187], [0.599, 10.494, 14.516]]}, "structure_after_r2SCAN": {"cell_angstrom": [10.5, 10.5, 31.0], "elements": "Si Si O O Si O O Si O Si Si Si O O O O Si Si O O O O Si O O O O O Si O Si O O O O O Si O Si O Si O O O O O O O O O Si O Si Si Si Si O Si O O O O O Si Si O O O O O O Si O O O O O O Hf O O O O O Hf O O Hf O Hf O O Hf O O O Hf Hf O Hf Hf O O Hf O O O O Hf Hf O Hf Hf Hf O O O O Hf O O O O O O O Hf O Hf Hf O O Hf O O O O Hf Hf Hf O Hf O O O Pa O O O O O O O Mo Mo O Pa O Mo O O O Mo O O O Mo Mo O O O O O O O", "tags": "1001111011100101110100101010010110101001110001111110100011100001001110101122122121122222211111211212222112122221212111122211111121222121212111221111111111111111111111111111111", "positions_angstrom": [[6.234, 3.251, 12.038], [10.06, 7.42, 6.491], [2.42, 7.739, 7.63], [3.633, 8.092, 9.946], [10.27, 0.36, 13.197], [0.752, 3.134, 9.924], [6.107, 5.849, 10.07], [6.4, 3.985, 7.038], [5.348, 10.22, 10.666], [3.62, 2.079, 12.747], [7.435, 0.962, 12.744], [7.18, 6.887, 6.185], [9.618, 8.591, 7.543], [3.579, 0.447, 12.688], [2.889, 2.609, 8.554], [0.713, 9.247, 9.728], [1.221, 2.22, 11.224], [7.3, 4.742, 9.785], [6.654, 5.325, 6.095], [10.1, 5.62, 12.776], [2.307, 5.9, 5.834], [6.117, 7.909, 5.454], [4.914, 5.341, 11.08], [0.992, 3.598, 7.028], [4.156, 4.238, 10.176], [8.722, 7.001, 5.625], [10.048, 7.364, 10.842], [6.251, 1.048, 8.601], [8.091, 9.01, 7.908], [5.674, 4.723, 12.392], [3.432, 8.661, 8.48], [1.879, 0.831, 10.685], [0.396, 5.506, 19.074], [0.709, 1.144, 8.475], [6.943, 3.39, 10.591], [4.889, 4.062, 7.607], [9.161, 6.312, 11.632], [2.571, 5.163, 8.308], [4.986, 8.916, 6.079], [1.869, 8.084, 11.879], [1.515, 0.069, 9.328], [10.286, 9.601, 12.186], [0.806, 8.001, 5.587], [0.138, 6.085, 7.252], [6.625, 2.439, 6.456], [6.202, 10.473, 13.143], [7.606, 0.863, 11.114], [7.986, 7.092, 12.483], [0.16, 1.72, 12.365], [8.634, 5.321, 10.485], [3.4, 7.788, 11.507], [2.778, 10.134, 8.472], [0.503, 8.596, 11.183], [1.266, 2.675, 8.362], [3.678, 4.028, 8.674], [6.469, 0.862, 6.977], [3.764, 6.249, 11.695], [4.894, 10.112, 12.239], [7.187, 2.535, 13.108], [7.447, 4.266, 8.237], [7.717, 10.283, 6.921], [4.834, 8.659, 7.686], [3.55, 8.438, 5.393], [6.715, 0.185, 9.928], [1.484, 5.181, 7.082], [7.299, 7.582, 7.671], [2.418, 2.908, 12.044], [7.696, 9.486, 9.397], [8.72, 0.558, 13.576], [5.354, 0.035, 6.052], [4.442, 8.58, 12.435], [2.321, 7.546, 6.015], [4.89, 4.567, 21.375], [1.327, 7.891, 17.95], [3.518, 4.263, 25.623], [5.963, 7.757, 25.671], [8.753, 3.938, 17.36], [6.283, 6.005, 23.859], [7.4, 0.758, 24.139], [2.77, 1.251, 17.501], [3.562, 6.002, 23.663], [2.203, 7.717, 21.905], [7.339, 7.325, 21.951], [8.817, 9.505, 23.662], [7.4, 4.256, 24.145], [8.771, 7.758, 25.62], [3.517, 0.758, 25.614], [2.151, 7.754, 24.141], [5.958, 0.753, 25.664], [0.976, 3.783, 20.043], [5.425, 9.964, 21.106], [9.924, 3.921, 14.888], [1.092, 7.716, 20.013], [7.71, 9.376, 20.168], [8.764, 0.76, 25.615], [7.597, 4.14, 22.024], [2.021, 5.98, 17.673], [10.065, 6.005, 25.248], [9.916, 7.373, 20.874], [2.151, 4.257, 24.145], [4.816, 9.503, 25.242], [6.282, 2.508, 23.857], [1.037, 9.506, 23.861], [6.497, 3.99, 20.24], [6.693, 6.174, 17.021], [5.962, 4.252, 25.674], [1.905, 5.079, 14.321], [8.81, 2.511, 23.663], [4.814, 6.004, 25.25], [2.148, 0.757, 24.143], [3.561, 2.513, 23.664], [8.87, 5.89, 21.52], [7.403, 7.755, 24.144], [3.706, 2.682, 21.544], [1.032, 6.005, 23.854], [5.01, 1.605, 16.595], [0.414, 5.376, 16.572], [7.769, 0.936, 22.021], [1.582, 0.844, 19.148], [8.769, 4.263, 25.62], [3.564, 9.503, 23.658], [1.031, 2.506, 23.853], [5.411, 2.184, 20.621], [4.664, 7.745, 21.545], [2.334, 4.289, 21.9], [10.116, 4.285, 21.462], [3.413, 2.764, 16.155], [0.213, 1.881, 20.633], [10.064, 9.505, 25.25], [3.562, 6.057, 21.532], [0.713, 7.753, 25.67], [0.707, 0.757, 25.672], [4.813, 2.506, 25.249], [0.37, -0.105, 17.836], [0.712, 4.253, 25.671], [2.83, 0.853, 22.013], [3.52, 7.756, 25.613], [3.375, 9.54, 21.383], [10.062, 2.506, 25.247], [6.806, 0.744, 20.232], [5.426, 4.434, 18.619], [9.054, 2.458, 21.601], [6.287, 9.504, 23.851], [8.81, 6.008, 23.662], [3.867, 6.689, 17.033], [8.873, 5.878, 17.662], [0.476, 7.358, 15.006], [7.899, 2.486, 19.91], [1.467, 9.627, 20.365], [3.035, 4.286, 17.439], [8.568, 8.873, 15.012], [4.248, 9.388, 16.666], [6.104, 0.109, 18.449], [6.391, 8.291, 20.707], [4.474, 0.225, 17.656], [1.376, 2.538, 15.811], [0.016, 9.149, 16.279], [6.119, 7.508, 14.673], [5.114, 5.398, 17.102], [8.543, 6.117, 15.202], [0.485, 2.77, 18.279], [9.186, 7.864, 17.505], [10.265, 2.879, 16.48], [2.659, 6.261, 19.738], [5.009, 4.315, 15.754], [3.708, 2.553, 14.246], [7.756, 7.452, 14.319], [0.304, 5.543, 14.522], [4.961, 2.294, 11.858], [2.63, 2.607, 19.897], [6.013, 7.421, 19.311], [7.921, 5.454, 19.778], [3.524, 10.365, 19.378], [9.412, 1.441, 16.249], [0.523, 10.4, 14.572]]}, "run_times": ["melt and quench of 2 cells with the learned potential PET-MAD, 64 runs (175 atoms): 2,319 to 5,600 s each on 4 vCPUs (AMD EPYC, Intel Xeon).", "r²SCAN relaxation, 127 runs (175 atoms): 278 to 2,631 s each on 16 vCPUs (AMD EPYC, Intel Xeon).", "HSE06 single point, 4 runs (175 atoms): 526 to 1,227 s each on 16 vCPUs (AMD EPYC, Intel Xeon)."]}